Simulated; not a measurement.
{"formula": "RbZnMoF6", "space_group": "Imma", "property": "relaxed structure and formation energy", "method": {"name": "r²SCAN+U (U = 2.7 eV on Mo)", "program": "dft", "known_error": "On oxides and halides with a U in our tests, it missed measured formation enthalpies by 0.03 eV per atom and volumes by 1% on average. Its competing phases and elements may have used any of our builds. Put on one zero, their energies agreed within 0.13 meV per atom in nine of ten, but about one magnetic run in fifty ended in another state."}, "notes": ["The hull is built from a list of measured and predicted phases of these elements, in the same method. Most of those were relaxed by a learned potential and then loosely by DFT, which in a few left the potential's cell as it was.", "The energies of the metals with a U, and of O₂, F₂ and Cl₂, each have a shift that is fitted to measured formation enthalpies.", "In our tests on fluorides of Cr and Co, the method favoured the metal's higher valence by about 0.2 eV per metal atom, which bears on the energy above the hull.", "A label such as F1 counts that element's sites, in the structure's order.", "The formation energy is relative to bcc Rb, hcp Zn, Mo's fitted energy and F₂'s fitted energy.", "Our list of phases has no other structure of this formula, so none was compared.", "The gap in r²SCAN+U may be too narrow, but a U on Mo or W can also open a gap in a crystal that is really a metal.", "r²SCAN+U can choose the wrong magnetic order, or give one to a crystal that really has none."], "caution": "Some of these results are doubtful; see the notes after them.", "structure": {"cell": {"a": 7.384, "b": 7.574, "c": 10.726}, "sites": [["Rb", "4e", 0, 0.25, 0.573], ["Zn", "4c", 0.25, 0.25, 0.25], ["Mo", "4a", 0, 0, 0], ["F", "4e", 0, 0.25, 0.3054], ["F", "4e", 0, 0.25, 0.9193], ["F", "16j", 0.2113, 0.0577, 0.1176]], "relaxed_in": "r²SCAN+U (U = 2.7 eV on Mo)", "before_relaxation": {"source": "a calculated one from the Alexandria database", "space_group": "Imma", "cell": {"a": 7.515, "b": 7.753, "c": 10.923}, "sites": [["Rb", "4e", 0, 0.25, 0.5769], ["Zn", "4c", 0.25, 0.25, 0.25], ["Mo", "4a", 0, 0, 0], ["F", "4e", 0, 0.25, 0.3082], ["F", "4e", 0, 0.25, 0.922], ["F", "16j", 0.21, 0.0568, 0.1189]]}}, "values": {"formation_energy_eV_per_atom": -2.809, "energy_above_hull_meV_per_atom": 5, "band_gap_eV": 3.7, "gap_is_direct": true, "least_direct_gap_eV": 3.7, "density_g_per_cm3": 4.0, "volume_Å3_per_atom": 16.66, "magnetic_order": "ferromagnetic", "kind_of_order_is_decided_in_this_method": false, "net_moment_μB_per_formula_unit": 3.0, "dimensions_of_bonding": 3, "is_polar": false, "nearest_neighbours_Å": {"Zn–F": 1.94, "Mo–F": 2.05, "Rb–F": 2.87}, "neighbours": {"Rb": "9 F (1 at 2.87, 4 at 3.19 and 4 at 3.29 Å) [3 more F at 3.69 to 3.71 Å]", "Zn": "6 F (2 at 1.94 and 4 at 2.05 Å) [ZnF₆ octahedron, angles 85 to 95°]", "Mo": "6 F (4 at 2.05 and 2 at 2.08 Å) [MoF₆ octahedron, angles 81 to 99°]", "F1": "2 Zn at 1.94 Å (144° apart) and 1 Rb at 2.87 Å", "F2": "2 Mo at 2.08 Å (131° apart)", "F3": "1 Mo at 2.05 Å, 1 Zn at 2.05 Å (Mo–F–Zn 133°) and 2 Rb at 3.19 and 3.29 Å"}, "shortest_distances_of_other_pairs_Å": {"Zn–Zn": 3.69, "Zn–Mo": 3.77, "Mo–Mo": 3.79, "Rb–Zn": 3.93}, "lowest_mixture_of_other_formulas": [{"formula": "RbZnF3", "space_group": "Pm-3m", "share_of_atoms": 0.556, "formation_energy_eV_per_atom": -2.83, "structure_is_by_analogy": true}, {"formula": "MoF3", "space_group": "R-3c", "share_of_atoms": 0.444, "formation_energy_eV_per_atom": -2.795, "structure_is_from": "the Materials Project"}], "energy_above_that_mixture_meV_per_atom": 5}, "notes_on_the_results": {"notes": ["DFT reaches this structure both by itself and after a learned potential has taken the relaxation's first steps. No distortion of lower symmetry was looked for, except any that an order of spins or orbitals brings, so the crystal may be unstable against one.", "The lowest orders that were compared lie within 1 meV per magnetic atom of each other, so in this method the crystal would order only below about 10 K, if at all, unless other pairs of spins couple more strongly.", "Through its 6 F, Zn shares corners with 2 Zn (Zn–F–Zn 144°) and 4 Mo. Through its 6 F, Mo shares corners with 4 Zn and 2 Mo (Mo–F–Mo 131°). That count leaves out Rb.", "The magnetic order is undecided, since the lowest states are too close to rank with confidence.", "The gap depends on the order: in r²SCAN+U and on the same k-points, another state, with opposed spins and no net moment, has a gap that is 0.29 eV wider.", "Occupations of the d shells' natural orbitals, out of 1 for each spin, with U = 2.7 eV on Mo: Mo, majority 0.98 × 3, 0.24, 0.22 and minority 0.21, 0.19, 0.09 × 2, 0.08.", "The band gap is direct, at Γ. Both edges of the gap belong to the majority spin."]}, "run_times": {"relaxation_and_ground_state": ["The learned potential PET-MAD, first guess at the structure, which DFT may not use (18 atoms): 16 s on 4 vCPUs (AMD EPYC).", "r²SCAN+U single point, 8 runs (18 atoms): from 11 s (3×3×3 k-mesh, light settings) to 36 s (4×4×4 k-mesh, spin-polarised, light settings) on 4 vCPUs, summing to 2.9 min.", "r²SCAN+U single point, 10 runs (spin-polarised): from 15 s (36 atoms, 24 k-points, light settings) to 53 s (36 atoms, 64 k-points) on 16 vCPUs, summing to 4.4 min.", "r²SCAN+U relaxation, 2 runs (18 atoms, spin-polarised): 10 s (45 k-points, 7 steps) and 13 s (3×3×3 k-mesh, 5 steps) on 16 vCPUs (AMD EPYC).", "r²SCAN+U single point with band energies, 2 runs (18 atoms, 128 k-points, spin-polarised): 24 s (bands at 54 k-points) and 34 s (bands at 4 k-points) on 16 vCPUs.", "Together these used 1.7 vCPU-hours."]}}